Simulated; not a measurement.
{"series": "Light impurities in Pd, at vacancies", "what_changes": "the guest", "about": "These values are gathered from the members' own records, and the series may have further members that aren't given here. A pair of members is compared in the methods that have both. The methods disagree on it if two put it in opposite orders, each by more than any stated margin, and it's otherwise too close to tell if one is within that margin. Signs are counted likewise. A percentage is null where the mean size is within the margin. Agreement between methods doesn't show that they're right.", "quantities": [{"quantity": "the static solution energy from the guest's element, with the removed atom going to its own pure element, in eV", "methods_and_checks": [{"for": ["H"], "about": "Calculated in VASP, in an ideal crystal, at r²SCAN's structures, which began from learned potentials' searches. The other methods are single points. A check against measurements of hydrogen in metals met our marks for the heats of solution, solubilities and vacancies' binding or dissociation energies."}, {"for": ["He"], "about": "Calculated in VASP, in an ideal crystal, at r²SCAN's structures, which began from learned potentials' searches. The other methods are single points. A check against measurements of helium in metals had too few cases for a verdict."}, {"for": ["C", "N", "O"], "about": "Calculated in VASP, in an ideal crystal, at r²SCAN's structures, which began from learned potentials' searches. The other methods are single points. A check against measurements of B, C, N or O in metals missed our marks for the heats of solution."}, {"for": ["F", "P", "S", "Cl", "Ar", "Br", "I"], "about": "Calculated in VASP, in an ideal crystal, at r²SCAN's structures, which began from learned potentials' searches. The other methods are single points. We found no sound measurement for this sort of guest and host, so these values are unchecked."}], "members": [{"member": "H", "note": "The guest's element is taken as H₂ gas. Its own record lists a doubt.", "r²SCAN": 0.86, "r²SCAN+rVV10": 0.97, "PBEsol": 0.95, "RPBE": 0.89}, {"member": "He", "note": "The guest's element is taken as He gas. Its own record lists a doubt.", "r²SCAN": 2.27, "r²SCAN+rVV10": 2.4, "PBEsol": 2.55, "RPBE": 2.19}, {"member": "C", "note": "The guest's element is taken as diamond, which is not its standard state. The guest is hardly bound, or repelled, at the places tried near that vacancy, and one further off may bind it more. Its own record lists a doubt.", "r²SCAN": 1.54, "r²SCAN+rVV10": 1.72, "PBEsol": 1.78, "RPBE": 1.38}, {"member": "N", "note": "The guest's element is taken as N₂ gas. Its own record lists a doubt.", "r²SCAN": 2.14, "r²SCAN+rVV10": 2.19, "PBEsol": 2.16, "RPBE": 2.35}, {"member": "O", "note": "The guest's element is taken as O₂ gas. Its own record lists a doubt.", "r²SCAN": 0.96, "r²SCAN+rVV10": 0.99, "PBEsol": 1.2, "RPBE": 1.21}, {"member": "F", "note": "The guest's element is taken as F₂ gas. Its own record lists a doubt.", "r²SCAN": -0.14, "r²SCAN+rVV10": -0.14, "PBEsol": 0.39, "RPBE": 0.17}, {"member": "P", "note": "The guest's element is taken as P₂ gas, which is not its standard state. Its own record lists a doubt.", "r²SCAN": -1.96, "r²SCAN+rVV10": -2.13, "PBEsol": -2.3, "RPBE": -1.55}, {"member": "S", "note": "The guest's element is taken as S₂ gas, which is not its standard state. Its own record lists a doubt.", "r²SCAN": -0.58, "r²SCAN+rVV10": -0.73, "PBEsol": -0.86, "RPBE": -0.26}, {"member": "Cl", "note": "The guest's element is taken as Cl₂ gas. Its own record lists a doubt.", "r²SCAN": 1.21, "r²SCAN+rVV10": 1.1, "PBEsol": 1.35, "RPBE": 1.57}, {"member": "Ar", "note": "The guest's element is taken as Ar gas. Its own record lists a doubt.", "r²SCAN": 4.6, "r²SCAN+rVV10": 4.55, "PBEsol": 4.85, "RPBE": 4.77}, {"member": "Br", "note": "The guest's element is taken as Br₂ gas, which is not its standard state. Its own record lists a doubt.", "r²SCAN": 1.17, "r²SCAN+rVV10": 1.0, "PBEsol": 1.05, "RPBE": 1.44}, {"member": "I", "note": "The guest's element is taken as I₂ gas, which is not its standard state. Its own record lists a doubt.", "r²SCAN": 0.56, "r²SCAN+rVV10": 0.31, "PBEsol": 0.17, "RPBE": 0.82}], "agreement": {"margin": 0.03, "all methods": {"on_each_member's_sign": {"agree": 11, "disagree": 1}, "on_each_pair's_order": {"agree": 59, "disagree": 5, "too_close_to_tell": 2}}, "r²SCAN+rVV10 against r²SCAN": {"on_each_member's_sign": {"agree": 12, "disagree": 0}, "on_each_pair's_order": {"agree": 63, "disagree": 0, "too_close_to_tell": 3}, "mean_difference": -0.0333, "mean_absolute_difference_as_percent_of_the_mean_size": 7.8, "mean_absolute_difference_in_changes_between_members_as_percent_of_their_mean_size": 9.1}, "PBEsol against r²SCAN": {"on_each_member's_sign": {"agree": 11, "disagree": 1}, "on_each_pair's_order": {"agree": 64, "disagree": 2}, "mean_difference": 0.055, "mean_absolute_difference_as_percent_of_the_mean_size": 16.2, "mean_absolute_difference_in_changes_between_members_as_percent_of_their_mean_size": 18.3}, "RPBE against r²SCAN": {"on_each_member's_sign": {"agree": 11, "disagree": 1}, "on_each_pair's_order": {"agree": 63, "disagree": 3}, "mean_difference": 0.196, "mean_absolute_difference_as_percent_of_the_mean_size": 15.7, "mean_absolute_difference_in_changes_between_members_as_percent_of_their_mean_size": 11.0}}}, {"quantity": "the static binding energy of an interstitial guest to the vacancy, positive where they attract, in eV", "methods_and_checks": [{"for": ["H"], "about": "Calculated in VASP, in an ideal crystal, at r²SCAN's structures, which began from learned potentials' searches. The other methods are single points. A check against measurements of hydrogen in metals met our marks for the heats of solution, solubilities and vacancies' binding or dissociation energies."}, {"for": ["He"], "about": "Calculated in VASP, in an ideal crystal, at r²SCAN's structures, which began from learned potentials' searches. The other methods are single points. A check against measurements of helium in metals had too few cases for a verdict."}, {"for": ["C", "N", "O"], "about": "Calculated in VASP, in an ideal crystal, at r²SCAN's structures, which began from learned potentials' searches. The other methods are single points. A check against measurements of B, C, N or O in metals missed our marks for the heats of solution."}, {"for": ["F", "P", "S", "Cl", "Ar", "Br", "I"], "about": "Calculated in VASP, in an ideal crystal, at r²SCAN's structures, which began from learned potentials' searches. The other methods are single points. We found no sound measurement for this sort of guest and host, so these values are unchecked."}], "members": [{"member": "H", "note": "Its own record lists a doubt.", "r²SCAN": 0.25, "r²SCAN+rVV10": 0.26, "PBEsol": 0.15, "RPBE": 0.19}, {"member": "He", "note": "Its own record lists a doubt.", "r²SCAN": 2.61, "r²SCAN+rVV10": 2.66, "PBEsol": 2.71, "RPBE": 2.54}, {"member": "C", "note": "The guest is hardly bound, or repelled, at the places tried near that vacancy, and one further off may bind it more. Its own record lists a doubt.", "r²SCAN": 0.05, "r²SCAN+rVV10": 0.05, "PBEsol": 0.02, "RPBE": 0.03}, {"member": "N", "note": "Its own record lists a doubt.", "r²SCAN": 0.34, "r²SCAN+rVV10": 0.35, "PBEsol": 0.39, "RPBE": 0.33}, {"member": "O", "note": "Its own record lists a doubt.", "r²SCAN": 0.76, "r²SCAN+rVV10": 0.85, "PBEsol": 1.06, "RPBE": 0.76}, {"member": "F", "note": "Its own record lists a doubt.", "r²SCAN": 2.29, "r²SCAN+rVV10": 2.48, "PBEsol": 2.75, "RPBE": 2.2}, {"member": "P", "note": "Its own record lists a doubt.", "r²SCAN": 0.92, "r²SCAN+rVV10": 1.15, "PBEsol": 1.54, "RPBE": 0.7}, {"member": "S", "note": "Its own record lists a doubt.", "r²SCAN": 1.3, "r²SCAN+rVV10": 1.5, "PBEsol": 1.73, "RPBE": 1.09}, {"member": "Cl", "note": "Its own record lists a doubt.", "r²SCAN": 3.08, "r²SCAN+rVV10": 3.28, "PBEsol": 3.4, "RPBE": 2.82}, {"member": "Ar", "note": "Its own record lists a doubt.", "r²SCAN": 4.96, "r²SCAN+rVV10": 5.31, "PBEsol": 5.67, "RPBE": 4.45}, {"member": "Br", "note": "Its own record lists a doubt.", "r²SCAN": 3.96, "r²SCAN+rVV10": 4.25, "PBEsol": 4.59, "RPBE": 3.6}, {"member": "I", "note": "Its own record lists a doubt.", "r²SCAN": 4.81, "r²SCAN+rVV10": 5.17, "PBEsol": 5.74, "RPBE": 4.33}], "agreement": {"margin": 0.03, "all methods": {"on_each_member's_sign": {"agree": 11, "disagree": 0, "too_close_to_tell": 1}, "on_each_pair's_order": {"agree": 63, "disagree": 3}}, "r²SCAN+rVV10 against r²SCAN": {"on_each_member's_sign": {"agree": 12, "disagree": 0}, "on_each_pair's_order": {"agree": 66, "disagree": 0}, "mean_difference": 0.165, "mean_absolute_difference_as_percent_of_the_mean_size": 7.8, "mean_absolute_difference_in_changes_between_members_as_percent_of_their_mean_size": 7.4}, "PBEsol against r²SCAN": {"on_each_member's_sign": {"agree": 11, "disagree": 0, "too_close_to_tell": 1}, "on_each_pair's_order": {"agree": 64, "disagree": 2}, "mean_difference": 0.368, "mean_absolute_difference_as_percent_of_the_mean_size": 18.5, "mean_absolute_difference_in_changes_between_members_as_percent_of_their_mean_size": 18.3}, "RPBE against r²SCAN": {"on_each_member's_sign": {"agree": 11, "disagree": 0, "too_close_to_tell": 1}, "on_each_pair's_order": {"agree": 65, "disagree": 1}, "mean_difference": -0.191, "mean_absolute_difference_as_percent_of_the_mean_size": 9.0, "mean_absolute_difference_in_changes_between_members_as_percent_of_their_mean_size": 10.0}}}]}